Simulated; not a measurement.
{"formula": "LiZnNbO4", "space_group": "P4_322", "property": "relaxed structure and ground state", "method": {"name": "revPBE+D3", "program": "dft", "in_general": "The crystal is relaxed with density functional theory in a plane-wave PAW code, using revPBE+D3, with spin. That is revPBE, a GGA functional, with the D3(BJ) correction for dispersion forces. DFT starts from a learned potential's guess (PET-MAD or PET-OMat) where that lies near the starting structure, and from the starting structure too where the guess goes far. A few collinear magnetic orders are tried wherever a moment survives, and the relaxation keeps the starting symmetry unless such an order lowers it. All this is at 0 K, for perfectly ordered crystals, without zero-point energy, spin–orbit coupling or a Hubbard U."}, "values": {"volume_Å3_per_atom": 11.03, "density_g_per_cm3": 4.93, "formation_energy_eV_per_atom": -2.174, "band_gap_eV": 2.98, "least_direct_gap_eV": 3.1, "magnetic_order": "none"}, "structure": {"cell": {"a": 6.081, "c": 8.356}, "sites": [["Li", "4a", 0, 0.2179, 0], ["Zn", "4c", 0.2584, 0.2584, 0.625], ["Nb", "4b", 0.5, 0.2121, 0], ["O", "8d", 0.0168, 0.2613, 0.2517], ["O", "8d", 0.2642, 0.4806, 0.0152]], "relaxed_in": "revPBE+D3", "starting_structure": "a measured one from the Crystallography Open Database", "before_relaxation": {"space_group": "P4_322", "cell": {"a": 6.08, "c": 8.399}, "sites": [["Li", "4a", 0, 0.2254, 0], ["Zn", "4c", 0.2619, 0.2619, 0.625], ["Nb", "4b", 0.5, 0.2156, 0], ["O", "8d", 0.0186, 0.2637, 0.2549], ["O", "8d", 0.2679, 0.4794, 0.0172]]}}, "measured": ["Measured at an unlisted temperature: a = 6.080 Å and c = 8.399 Å (Marin et al., Journal of Solid State Chemistry 113, 413, 1994; COD 1544336). The relaxed volume is 0.5% smaller. In the measured cell, the relaxed fractional coordinates put every atom within 0.05 Å of its measured place."], "notes_on_the_results": {"notes": ["Relaxed LiZnNbO₄: space group P4_322, 28 atoms in the primitive cell, 11.03 Å³ per atom, 4.93 g/cm³", "Neighbours: Li has 6 O (2 at 2.01, 2 at 2.12 and 2 at 2.27 Å) [LiO₆ octahedron, uneven bonds, angles 80 to 105°]. Zn has 4 O at 1.97 Å [ZnO₄ tetrahedron]. Nb has 6 O (2 at 1.88, 2 at 1.99 and 2 at 2.18 Å) [NbO₆ octahedron, uneven bonds, angles 78 to 101°]. O1 has 1 Nb at 1.88 Å, 1 Zn at 1.97 Å and 2 Li at 2.01 and 2.12 Å. O2 has 1 Zn at 1.97 Å, 2 Nb at 1.99 and 2.18 Å and 1 Li at 2.27 Å. The shortest Li–Li distance is 2.81 Å, Li–Nb 2.99 Å, Nb–Nb 3.24 Å, Zn–Nb 3.38 Å, Li–Zn 3.46 Å and Zn–Zn 3.61 Å.", "Formation energy: −2.174 eV per atom, from bcc Li (space group Im-3m), hcp Zn (space group P6_3/mmc), bcc Nb (space group Im-3m) and O₂ molecules.", "Magnetism: no moments survive from a start with parallel spins.", "Band gap (revPBE+D3): 2.98 eV, indirect, from M to Γ. The least direct gap is 3.10 eV, at Γ."]}, "run_times": {"this_calculation": ["The learned potential PET-MAD, first guess at the structure, which DFT may not use (28 atoms): 12 s on 4 vCPUs (Intel Xeon).", "revPBE+D3 single point, 2 runs (28 atoms): 14 s (36 k-points, spin-polarised) and 17 s (150 k-points) on 4 vCPUs (AMD EPYC).", "revPBE+D3 relaxation (28 atoms, 36 k-points, 7 steps): 19 s on 4 vCPUs (AMD EPYC).", "revPBE+D3 single point with band energies (28 atoms, 36 k-points, bands at 65 k-points): 11 s on 16 vCPUs (AMD EPYC).", "revPBE+D3 single point with band energies, 2 runs (28 atoms, 36 k-points): 17 s (bands at 12 k-points) and 27 s (bands at 22 k-points) on 4 vCPUs (AMD EPYC).", "s-dftd3, D3 dispersion energies at several volumes (28 atoms): 1 s on 4 vCPUs (AMD EPYC).", "Together these used 10 vCPU-minutes."]}}